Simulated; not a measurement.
{"formula": "Cd4Te3S", "space_group": "Pmm2", "property": "point defect", "of": {"defect": "S vacancy"}, "method": {"name": "r²SCAN+rVV10 supercell at one k-point, searched from several starting structures in PBEsol, corrected for its size, and set against HSE06's band edges", "program": "VASP 6.6.1, with our DFT code for the band edges and the permittivity, and pydefect 0.10.1 for the correction", "known_error": "Seven anion vacancies' levels were 0.6 eV from measured ones on average; formation energies were 0.5 eV off for Schottky and Frenkel pairs, nearly all in halides, and a like calculation of neutral oxygen vacancies was 0.8 eV off."}, "notes": ["Charges from +2 to −2 were calculated, in a supercell of 48 atoms whose images lie 11.0 Å apart. There, at one mean-value k-point, away from Γ, VASP relaxed 13 defect structures with PBEsol, and then, with r²SCAN+rVV10, the best at each charge that the defect held. A relaxation stops, often at its first step in the second functional, once it is predicted to gain under 4 meV more in the first or 8 meV in the second, and that gain is counted. One that runs out of steps may have up to 50 meV left. The size correction (after Kumagai and Oba) uses a static permittivity of 10.3 to 10.6 by axis.", "The remaining notes are on the crystal's structure and ground state.", "Without spin–orbit coupling, a narrow gap in r²SCAN+rVV10 of a compound of Sb, Te, Hg or Tl can be too wide as well as too narrow.", "With spin–orbit coupling a gap in r²SCAN+rVV10 is usually too narrow, so it needn't be nearer the real one than the gap without."], "caution": "The crystal's structure or ground state is in some doubt; see the notes after the results.", "structure": {"cell": {"a": 4.493, "b": 9.017, "c": 6.305}, "sites": [["Cd", "1a", 0, 0, 0], ["Cd", "1b", 0, 0.5, 0.0561], ["Cd", "2h", 0.5, 0.2697, 0.4989], ["Te", "1c", 0.5, 0, 0.2673], ["Te", "2g", 0, 0.2628, 0.7653], ["S", "1d", 0.5, 0.5, 0.2623]], "relaxed_in": "r²SCAN+rVV10", "starting_structure": "a calculated one, made by putting other elements into a structure from the Materials Project or the Crystallography Open Database and relaxing it with the learned potential PET-OMat"}, "values": {"host_band_gap_eV": 1.35, "stable_charges": [2, 0], "transition_levels": [{"charges": "+2/0", "above_valence_band_eV": 0.6, "below_conduction_band_eV": 0.75}], "formation_energy_with_fermi_level_at_valence_band_top_eV": {"+2": 0.06, "0": 1.26, "-1": 2.69, "-2": 4.01}, "formation_energy_with_fermi_level_in_mid_gap_eV": 1.26, "growth_for_these_energies": {"favours_the_defect": "most", "chemical_potentials_from_elements_at_0_K_eV": {"S": -1.57}, "in_equilibrium_with": ["the phases into which the crystal would decompose, in its place", "elemental Cd", "solid CdS from the Materials Project"]}, "opposite_growth": {"chemical_potentials_from_elements_at_0_K_eV": {"S": -0.54}, "in_equilibrium_with": ["the phases into which the crystal would decompose, in its place", "elemental Te", "solid CdS from the Materials Project", "solid CdTe from the Materials Project"], "adds_to_formation_energy_eV": 1.03}}, "ground_state": {"method": "r²SCAN+rVV10", "program": "our DFT code", "energy_above_hull_meV_per_atom": 21, "magnetic_order": "none"}, "notes_on_the_results": {"notes": ["Aligned by the mean electrostatic potential, HSE06's valence-band top lies 0.23 eV below r²SCAN+rVV10's, and its conduction-band bottom 0.21 eV above r²SCAN+rVV10's, whose gap is 0.91 eV with the supercell's settings. These values leave out spin–orbit coupling, which narrows the ground state's gap by 0.18 eV. Unless it is said below, a deep level stays put while those edges move, so its depth changes by that edge's shift.", "The level (+2/0) takes more than one electron at once (negative U), and there the charge +1 lies at most 0.60 eV higher (as 0 with a free hole). No negative state was found to be stable in the gap (though the crossing (0/−2) lies only 0.03 eV inside the conduction band).", "At a charge of +2, its 4 nearest Cd (at first 2.56 to 2.60 Å away) move about 0.85 Å outwards. At a charge of 0, its 4 nearest Cd (at first 2.56 to 2.60 Å away) move by up to 0.9 Å outwards and 0.6 Å inwards.", "At a charge of −2 it or the atoms near it can rearrange, but the best such structure that was found misses being stable by 0.05 eV where it comes nearest: its 4 nearest Cd (at first 2.56 to 2.60 Å away) move by 0.3 to 0.6 Å inwards.", "These energies put the crystal 21 meV per atom above its competing phases of other formulas, which is within the functional's error, so it is taken as level with them, which narrows the chemical potentials' range or fixes them.", "The remaining notes are on the crystal's structure and ground state.", "Another structure of this formula, one from Alexandria in space group Pmn2_1, lies 7 meV per atom below the crystal."]}, "run_times": {"this_property": ["Our DFT code, r²SCAN single point, 2 runs (8 atoms): 12 s (140 k-points) and 21 s (36 k-points) on 4 vCPUs (AMD EPYC).", "Our DFT code, r²SCAN single point with band energies, 4 runs (8 atoms): from 11 s (96 k-points, bands at 4 k-points) to 65 s (96 k-points, bands at 108 k-points) on 4 vCPUs, summing to 2.3 min.", "Our DFT code, HSE06 single point (8 atoms, 72 k-points): 81 s on 16 vCPUs (AMD EPYC).", "Our DFT code, r²SCAN DFPT Γ-point phonons, permittivity and Born charges with their ground state (8 atoms, 96 k-points, 350-point k-mesh for the density and further k-points of its own for the field's response): 9.9 min on 4 vCPUs (Intel Xeon Platinum 8488C).", "pydefect, finite-size charge corrections, 13 runs: 2 to 4 s each on 4 vCPUs (AMD EPYC), summing to 35 s.", "Its runs, timed or not, include those on the perfect crystal, and any on an element, but not those behind its hull of competing phases."]}}